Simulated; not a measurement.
{"material": "amorphous SiO₂/largely crystalline HfO₂ with an oxide layer of 75% Nb and 25% Al", "family": "dipole layers between amorphous silica and largely crystalline hafnia", "design": {"dopant": "Nb", "codopant": "Al", "share": 25}, "added_cations_1e14_per_cm2": {"Al": 1.81, "Nb": 5.44}, "method": "Learned potentials made this structure. NEP89 quenched the two films, and PET-MAD relaxed them, and then, with every mass set to 25 u, melted the middle of the stack at 5000 K, held it at 3200 K for 4.5 ps, cooled it to 1400 K in 9 ps and then to 100 K, and relaxed it. r²SCAN at 500 eV (PAW, Γ point, dipole correction) then relaxed it for up to 12 steps, towards 0.12 eV/Å. Atoms tagged 0 stayed where the potentials put them, and those tagged 2 moved as one body. The undoped stacks' and crystalline oxides' values were calculated beforehand in the DFT code, with the same PAW files. A threshold shift is the vacuum step of a blank, which is the same stack with a layer of HfO₂, less this stack's.", "check_against_measurements": "This method missed its check: for six elements, differences between mean shifts were 0.32 V off, where 0.25 was allowed and predicting no change gives 0.44. That supports a large change's direction, and not its size. The other quantities are unchecked. Measured with Al alone, in other stacks: +40 mV for each 10¹⁴/cm² (Suarez-Segovia et al., IEEE Electron Device Letters), and +0.12 V for 0.56 nm of its oxide (Zheng et al., IEEE Transactions on Electron Devices, 2022). No measured shift was compared for Nb.", "limits": "There is no silicon channel, gate metal or fixed charge, and the layer was put at the interface by hand. The potentials have no explicit long-range electrostatics. PET-MAD's energies favour large dipoles more than r²SCAN's do, so it probably exaggerates differences between layers. The slab's free faces can set its gap. The melt's height is fixed by an assumed volume for each oxide, which the added thickness mostly repeats.", "note": "This is one small glass. Its step scatters from glass to glass by 0.6 to 1.2 V, depending on the layer, so only the mean of many is a prediction. A state's shares are as the DFT code divides it among the atoms, and another division would give other shares.", "zero_of_the_shifts": "The blank only adds HfO₂ to HfO₂, which should shift nothing, yet its vacuum step lies 0.26 ± 0.05 V from that of the stack with no layer, for an unknown cause. So the zero of these shifts is unsure by about that much, and those from the blank were mostly more negative than the measured ones. This layer's mean shift is negative from the blank and positive from the stack with no layer, so the calculation doesn't show which way it moves a threshold.", "threshold_shift_of_all_cells_V": {"mean": -0.023, "standard_error": 0.067, "cells": 127, "mean_from_the_stack_with_no_layer": 0.238}, "r2SCAN": {"vacuum_step_hafnia_less_silica_eV": 0.309, "slab_gap_eV": 3.342, "highest_filled_state_shares": {"O": 0.95, "Si": 0.0, "Hf": 0.05, "Nb": 0.0, "Al": 0.0}, "lowest_empty_state_shares": {"O": 0.54, "Si": 0.45, "Hf": 0.0, "Nb": 0.01, "Al": 0.0}, "threshold_shift_V": -1.399, "largest_force_left_eV_per_angstrom": 0.093, "dopants": {"Al": {"effective_coordination_number": 3.98, "oxygen_bond_angstrom": 1.761, "share_of_its_oxygens_on_Si": 0.29, "share_of_its_oxygens_on_Hf": 0.14}, "Nb": {"effective_coordination_number": 4.29, "oxygen_bond_angstrom": 1.911, "share_of_its_oxygens_on_Si": 0.12, "share_of_its_oxygens_on_Hf": 0.5}}, "Si_O_Si_bridges": 45, "oxygens_on_one_Si": 5, "O_O_bonds": 0}, "structure_from_the_learned_potentials": {"cell_angstrom": [10.5, 10.5, 30.0], "elements": "O O O Si O O Si Si O O O O O O Si O O Si Si O O O Si O O Si Si Si Si O O O Si Si O O O O O O O O O Si O Si O O O O O O Si Si Si O Si O Si O Si O O Si O Si Si O O O O O O O Hf Hf O O O Hf O O O Hf O Hf Hf O O O O Hf O Hf O O Hf O Hf O Hf O O Hf O Hf O O O O O O Hf O O O O Hf Hf Hf O O O O O Hf O Hf O O O Hf Hf Hf O O Hf O Hf O O O O O O O O O O Nb O O Nb Al Nb Al O Nb O O O O O O O O O Nb O Nb", "tags": "01010100010011000111100111110000001010000111001100110011100000001111001121211112211112222111111121111222212212222111221122211112121121122122112111111111111111111111111111", "positions_angstrom": [[1.491, 1.993, 9.015], [1.577, 4.252, 10.223], [9.067, 2.102, 5.509], [4.837, 8.722, 11.995], [9.126, 8.83, 7.667], [1.93, 5.777, 12.288], [10.117, 4.784, 8.391], [3.852, 3.66, 6.678], [1.049, 8.034, 7.733], [4.744, 8.723, 10.368], [8.272, 7.332, 5.666], [5.706, 0.946, 8.236], [7.48, 2.396, 9.623], [0.413, 10.094, 9.286], [5.2, 6.271, 7.292], [8.322, 10.027, 5.471], [3.523, 3.583, 8.238], [0.816, 0.94, 10.049], [1.189, 4.431, 11.842], [10.126, 4.476, 12.238], [9.246, 6.88, 12.372], [2.605, 4.09, 5.766], [10.39, 8.672, 8.669], [1.771, 0.815, 11.351], [9.232, 2.038, 14.434], [8.975, 2.864, 9.801], [7.534, 9.866, 11.756], [9.304, 5.501, 13.228], [1.323, 4.971, 6.14], [8.034, 4.657, 5.863], [4.728, 7.453, 6.287], [4.507, 6.543, 8.74], [7.152, 0.854, 8.987], [3.943, 8.838, 6.582], [2.51, 7.363, 10.174], [4.949, 4.838, 6.588], [9.441, 4.398, 9.835], [9.481, 3.463, 7.687], [6.614, 1.457, 5.79], [8.233, 0.871, 7.768], [0.058, 4.29, 5.401], [9.085, 9.381, 11.751], [1.751, 3.13, 12.575], [3.819, 7.869, 9.379], [1.112, 4.947, 7.768], [1.286, 8.006, 6.121], [9.9, 1.745, 10.409], [3.516, 2.581, 10.664], [4.82, 10.1, 6.156], [6.773, 6.34, 7.554], [7.835, 5.017, 13.628], [10.046, 7.745, 9.956], [9.26, 3.594, 6.07], [5.319, 1.043, 6.646], [2.57, 3.158, 9.473], [10.466, 10.106, 16.792], [2.744, 2.007, 11.997], [9.29, 6.03, 7.751], [9.034, 8.709, 6.042], [0.013, 8.662, 5.393], [8.076, 6.075, 6.67], [2.578, 8.879, 5.732], [1.52, 6.485, 5.643], [8.101, 0.973, 6.145], [7.268, 10.293, 10.154], [2.327, 7.252, 11.798], [9.992, 8.056, 11.585], [1.038, 8.212, 12.108], [3.565, 8.89, 8.162], [4.25, 2.17, 6.25], [5.837, 4.944, 16.099], [7.34, 0.65, 12.695], [6.936, 5.372, 23.901], [8.517, 9.635, 14.632], [4.224, 5.609, 24.001], [4.546, 9.406, 20.09], [0.688, 10.312, 20.57], [3.393, 9.582, 21.816], [0.789, 4.156, 16.694], [4.34, 1.706, 24.04], [8.248, 0.258, 24.043], [5.39, 7.578, 19.78], [7.716, 0.618, 16.484], [9.637, 8.834, 20.372], [2.362, 3.814, 20.587], [7.005, 7.3, 23.214], [1.442, 3.565, 22.432], [5.302, 7.322, 24.434], [0.021, 3.49, 24.02], [8.362, 7.407, 19.757], [2.765, 10.226, 16.803], [1.314, 3.745, 18.6], [2.967, 8.421, 18.68], [1.397, 10.217, 18.374], [8.438, 1.282, 21.679], [9.344, 7.299, 16.48], [9.598, 9.08, 23.836], [2.698, 6.606, 21.0], [3.955, 5.063, 20.274], [7.824, 5.266, 18.643], [9.748, 1.63, 20.051], [8.064, 8.058, 24.607], [8.351, 6.182, 22.07], [9.214, 5.109, 23.595], [5.731, 1.956, 22.607], [3.992, 1.271, 17.686], [2.754, 2.116, 22.959], [4.934, 5.396, 22.186], [3.181, 0.464, 19.362], [2.37, 5.022, 23.438], [3.018, 10.498, 24.2], [8.523, 9.013, 22.126], [6.426, 3.878, 22.453], [4.341, 1.274, 15.605], [0.224, 7.126, 20.845], [7.708, 4.081, 20.901], [10.297, 6.769, 24.08], [4.213, 8.936, 23.67], [7.08, 0.369, 18.432], [6.685, 3.622, 19.142], [4.671, 3.657, 24.515], [5.532, 0.017, 24.161], [8.059, 3.296, 23.499], [5.282, 3.54, 20.584], [10.159, 3.632, 19.829], [9.193, 5.501, 20.266], [3.988, 8.751, 15.064], [9.425, 1.801, 23.377], [7.594, 8.883, 17.751], [0.246, 0.352, 23.988], [5.133, 9.913, 17.998], [6.786, 7.055, 18.498], [6.868, 0.116, 22.535], [1.592, 6.993, 19.291], [10.234, 5.67, 14.566], [2.917, 7.35, 23.896], [1.727, 0.22, 22.467], [5.213, 5.122, 18.558], [1.333, 6.827, 22.689], [5.838, 8.77, 22.267], [0.402, 1.888, 21.883], [0.049, 5.037, 22.026], [0.875, 8.796, 22.803], [6.192, 0.033, 20.379], [3.789, 1.831, 13.215], [2.698, 5.406, 18.609], [0.811, 1.692, 18.588], [3.249, 6.597, 16.483], [5.64, 7.534, 16.886], [4.057, 4.896, 16.769], [0.372, 8.5, 18.7], [6.417, 2.717, 14.568], [7.844, 1.072, 14.57], [7.118, 4.312, 15.056], [9.922, 5.388, 16.417], [4.634, 2.654, 14.555], [1.678, 0.094, 14.173], [4.032, 8.362, 16.879], [4.21, 9.994, 12.724], [0.113, 5.721, 18.538], [3.801, 7.519, 12.441], [3.707, 3.992, 15.17], [8.907, 10.376, 19.318], [6.462, 8.704, 12.19], [8.47, 4.321, 16.214], [5.777, 2.033, 18.098], [8.074, 2.147, 18.983], [8.964, 9.183, 16.383], [3.25, 3.173, 17.693], [3.359, 10.463, 14.436]]}, "structure_after_r2SCAN": {"cell_angstrom": [10.5, 10.5, 30.0], "elements": "O O O Si O O Si Si O O O O O O Si O O Si Si O O O Si O O Si Si Si Si O O O Si Si O O O O O O O O O Si O Si O O O O O O Si Si Si O Si O Si O Si O O Si O Si Si O O O O O O O Hf Hf O O O Hf O O O Hf O Hf Hf O O O O Hf O Hf O O Hf O Hf O Hf O O Hf O Hf O O O O O O Hf O O O O Hf Hf Hf O O O O O Hf O Hf O O O Hf Hf Hf O O Hf O Hf O O O O O O O O O O Nb O O Nb Al Nb Al O Nb O O O O O O O O O Nb O Nb", "tags": "01010100010011000111100111110000001010000111001100110011100000001111001121211112211112222111111121111222212212222111221122211112121121122122112111111111111111111111111111", "positions_angstrom": [[1.491, 1.993, 9.015], [1.655, 4.242, 10.23], [9.067, 2.102, 5.509], [4.894, 8.714, 11.982], [9.126, 8.83, 7.667], [2.004, 5.764, 12.286], [10.117, 4.784, 8.391], [3.852, 3.66, 6.678], [1.049, 8.034, 7.733], [4.786, 8.709, 10.351], [8.272, 7.332, 5.666], [5.706, 0.946, 8.236], [7.513, 2.375, 9.666], [0.413, 10.098, 9.281], [5.2, 6.271, 7.292], [8.322, 10.027, 5.471], [3.523, 3.583, 8.238], [0.851, 0.928, 10.066], [1.3, 4.395, 11.853], [10.232, 4.415, 12.208], [9.344, 6.825, 12.326], [2.605, 4.09, 5.766], [10.39, 8.672, 8.669], [1.842, 0.787, 11.335], [9.491, 1.998, 14.19], [8.995, 2.854, 9.92], [7.576, 9.822, 11.714], [9.461, 5.469, 13.211], [1.323, 4.971, 6.14], [8.034, 4.657, 5.863], [4.728, 7.453, 6.287], [4.507, 6.543, 8.74], [7.152, 0.854, 8.987], [3.943, 8.838, 6.582], [2.533, 7.367, 10.178], [4.949, 4.838, 6.588], [9.474, 4.382, 9.844], [9.481, 3.463, 7.687], [6.614, 1.457, 5.79], [8.233, 0.871, 7.768], [0.058, 4.29, 5.401], [9.124, 9.337, 11.682], [1.888, 3.1, 12.568], [3.834, 7.873, 9.383], [1.112, 4.947, 7.768], [1.286, 8.006, 6.121], [9.942, 1.73, 10.467], [3.579, 2.516, 10.624], [4.82, 10.1, 6.156], [6.773, 6.34, 7.554], [7.998, 4.998, 13.611], [10.098, 7.712, 9.935], [9.26, 3.594, 6.07], [5.319, 1.043, 6.646], [2.603, 3.126, 9.481], [10.81, 10.051, 16.652], [2.857, 1.949, 11.996], [9.29, 6.03, 7.751], [9.034, 8.709, 6.042], [0.013, 8.662, 5.393], [8.076, 6.075, 6.67], [2.578, 8.879, 5.732], [1.52, 6.485, 5.643], [8.101, 0.973, 6.145], [7.281, 10.256, 10.116], [2.377, 7.246, 11.806], [10.052, 8.028, 11.564], [1.086, 8.207, 12.103], [3.565, 8.89, 8.162], [4.25, 2.17, 6.25], [6.175, 4.86, 16.099], [7.414, 0.604, 12.644], [7.299, 5.326, 23.77], [8.83, 9.606, 14.504], [4.587, 5.563, 23.87], [4.891, 9.368, 19.956], [1.045, 10.269, 20.432], [3.754, 9.537, 21.679], [1.124, 4.153, 16.566], [4.703, 1.661, 23.909], [8.611, 0.212, 23.912], [5.766, 7.574, 19.58], [8.093, 0.61, 16.372], [9.989, 8.79, 20.241], [2.702, 3.77, 20.442], [7.368, 7.254, 23.084], [1.805, 3.519, 22.301], [5.665, 7.276, 24.303], [0.385, 3.444, 23.889], [8.716, 7.375, 19.619], [3.09, 10.224, 16.648], [1.657, 3.692, 18.474], [3.332, 8.395, 18.532], [1.733, 10.178, 18.246], [8.796, 1.238, 21.549], [9.629, 7.247, 16.398], [9.961, 9.034, 23.705], [3.061, 6.57, 20.857], [4.308, 5.004, 20.166], [8.197, 5.228, 18.483], [10.098, 1.596, 19.93], [8.427, 8.012, 24.476], [8.714, 6.136, 21.939], [9.577, 5.063, 23.464], [6.094, 1.91, 22.476], [4.35, 1.251, 17.58], [3.117, 2.07, 22.828], [5.297, 5.35, 22.055], [3.538, 0.419, 19.233], [2.733, 4.976, 23.307], [3.382, 10.453, 24.069], [8.886, 8.967, 21.995], [6.789, 3.832, 22.322], [4.649, 1.291, 15.508], [0.582, 7.092, 20.712], [8.058, 4.053, 20.754], [10.66, 6.723, 23.95], [4.576, 8.89, 23.539], [7.44, 0.345, 18.327], [7.037, 3.595, 19.004], [5.034, 3.611, 24.384], [5.895, -0.029, 24.03], [8.422, 3.25, 23.368], [5.632, 3.484, 20.457], [10.506, 3.594, 19.69], [9.548, 5.466, 20.144], [4.315, 8.772, 14.951], [9.788, 1.755, 23.246], [7.934, 8.876, 17.624], [0.609, 0.306, 23.857], [5.48, 9.889, 17.837], [7.17, 7.027, 18.332], [7.231, 0.07, 22.404], [1.954, 6.959, 19.154], [10.446, 5.654, 14.491], [3.28, 7.304, 23.765], [2.09, 0.174, 22.336], [5.541, 5.103, 18.472], [1.697, 6.781, 22.558], [6.202, 8.725, 22.136], [0.762, 1.846, 21.75], [0.411, 4.99, 21.886], [1.239, 8.75, 22.672], [6.54, -0.008, 20.236], [3.97, 1.837, 13.16], [3.047, 5.354, 18.468], [1.163, 1.649, 18.461], [3.615, 6.591, 16.388], [6.044, 7.511, 16.689], [4.366, 4.873, 16.701], [0.729, 8.458, 18.57], [6.699, 2.663, 14.478], [8.124, 1.027, 14.467], [7.401, 4.216, 15.038], [10.199, 5.325, 16.364], [4.915, 2.651, 14.444], [1.88, 0.178, 14.121], [4.442, 8.343, 16.751], [4.289, 10.015, 12.654], [0.46, 5.698, 18.422], [3.853, 7.518, 12.425], [4.037, 4.016, 15.061], [9.278, 10.34, 19.176], [6.522, 8.649, 12.153], [8.804, 4.184, 16.118], [6.13, 2.004, 17.972], [8.422, 2.114, 18.873], [9.3, 9.141, 16.254], [3.578, 3.13, 17.572], [3.548, 10.498, 14.447]]}, "run_times": ["melt and quench of 2 cells with the learned potential PET-MAD, 64 runs (170 atoms): 2,141 to 6,332 s each on 4 vCPUs (AMD EPYC, Intel Xeon).", "r²SCAN relaxation, 128 runs (170 atoms): 119 to 1,205 s each on 16 vCPUs (AMD EPYC, Intel Xeon).", "HSE06 single point, 4 runs (170 atoms): 407 to 812 s each on 16 vCPUs (AMD EPYC)."]}